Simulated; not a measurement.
{"kind": "a ferroelectric domain wall in a random alloy", "material": "Al₀.₈₃₃Sc₀.₀₈₃B₀.₀₈₃N", "phase": "wurtzite (P6₃mc), whose non-polar parent has flat hexagonal layers. That phase is assumed, and needn't be the stable one, nor switch in practice", "condition": "on its own relaxed lattice", "wall": "180° wall on (11-20), the armchair inversion boundary", "method": "Plane-wave PAW DFT at 0 K, with no applied field and no zero-point energy, in the DFT code, whose builds are named with the runs below. The main method is r²SCAN+rVV10, on whose forces the structures were relaxed. The periodic cell has 240 sites and two walls, and is 23 Å long. It holds one random arrangement (number 1), with the guests spread evenly over the planes, and its lattice is the single domain's, relaxed in the host's shape. The wall's energy is the mean of four walls, from two cells in which the domains have changed places, so that the alloy's local preference for either domain cancels. One wall was then put at four places, 1.6 Å apart, which climbing elastic bands join, with the wall held flat, so that all the rows of atoms in one plane reverse together. A wall that moves row by row meets lower barriers. The learned potential PET-MAD proposed starts and steps. It relaxed 6 shaken copies of each single domain, 11 of each place of the wall and several starting paths for each band, and DFT tried the lowest. A copy of a single domain in which a row had reversed wasn't counted, though in a rich alloy one can be lower. The values in r²SCAN, PBEsol, LDA and HSE06 are single points on the main method's structures, stretched as each one's lattice of the pure host is, which tend to agree better than separate relaxations would. In a rich alloy the pure host's stretch leaves the other methods under stress. The DFT code's energies are on a shifted 2×2×1 k-mesh, at a cutoff of 540 eV (510 in HSE06). Its search for lower electronic states was on for each of those points, which were closed shells, without spin.", "numerical_checks": "One arrangement in a small cell is only a sample. Along one series of AlScN the wall's energy strayed from a smooth trend by up to about 20%. Barriers hold only for the cell that is named, since in AlN eight lone defects' effects on one changed by 100% of their mean size, on average, in a cell of twice the area.", "series": ["The 180° wall on (11-20), the armchair inversion boundary, in AlN alloyed with Sc and B in the ratio 1:1, in arrangement 1, changing the share of its Al that is replaced", "The 180° wall on (11-20), the armchair inversion boundary, in AlN with about 17% of its Al replaced, in arrangement 1, changing the guests"], "lab_check": "No measured barrier or binding energy was found, nor any directly measured wall energy, so those are unchecked. The main method met five of six marks on walls' structure and gap, which were set beforehand. At GaN's (10-10) wall one domain's Ga layers lie 7.5 pm along c from the other's N layers, against a measured 8 ± 1 (7% less), and the wall expands by 4.7 pm, against 0 ± 4, which is the miss (1.7% of the planes' spacing; Labat et al., doi:10.1021/acsnano.5b03857). That plane is lower than (11-20), as is seen. The gap there is unchanged within 0.4%, where luminescence suggests a fall of 0.55% (arXiv:1607.04036). That met its mark only barely, so small changes of a gap shouldn't be trusted. In GaN with 31% Sc, the steps between facing columns are 2% larger for the metals, and 15% smaller for N, than those imaged in a film that its authors modelled at that share (arXiv:2312.08645).", "wall_energy_mJ_per_m2": {"r²SCAN+rVV10": 248, "r²SCAN": 233, "PBEsol": 250, "LDA": 267, "HSE06": 238}, "mean_barrier_of_the_three_steps_in_both_directions_mJ_per_m2": {"r²SCAN+rVV10": 228, "r²SCAN": 228, "PBEsol": 210, "LDA": 222, "HSE06": 227}, "agreement": "The methods agree on the sign of the wall's energy, and span 13% of the largest value. The methods agree on the sign of the mean barrier to one step of the wall, and span 8% of the largest value.", "frame": "The wall lies in the xy plane, with the domain A above it and B below, and a step moves it upwards, so that B grows. From the non-polar parent, A's cations are shifted against its anions towards +x, and B's towards −x, and at a 90° wall both towards +z as well. A row is a line of atoms along x.", "steps": [{"band": 1, "cations_in_the_rows_that_reverse": {"Al": 7, "Sc": 1}, "barrier_upwards_and_downwards_eV": {"r²SCAN+rVV10": [1.131, 1.249], "r²SCAN": [1.122, 1.234], "PBEsol": [1.139, 1.193], "LDA": [1.2, 1.26], "HSE06": [1.151, 1.223]}}, {"band": 2, "cations_in_the_rows_that_reverse": {"Al": 6, "B": 1, "Sc": 1}, "barrier_upwards_and_downwards_eV": {"r²SCAN+rVV10": [1.58, 2.07], "r²SCAN": [1.597, 2.1], "PBEsol": [1.42, 1.92], "LDA": [1.455, 1.952], "HSE06": [1.576, 2.145]}}, {"band": 3, "cations_in_the_rows_that_reverse": {"Al": 7, "B": 1}, "barrier_upwards_and_downwards_eV": {"r²SCAN+rVV10": [1.519, 1.483], "r²SCAN": [1.518, 1.469], "PBEsol": [1.372, 1.318], "LDA": [1.433, 1.395], "HSE06": [1.476, 1.403]}}], "in_r²SCAN+rVV10": {"lattice_Å": {"a": 3.102, "c": 4.921}, "shift_between_the_domains_as_a_share_of_the_pure_host's": 0.976, "wall's_area_in_the_cell_Å2": 105.8, "pure_host's_wall_energy_mJ_per_m2": 299, "bonds_and_charges": {"about": "An ion's neighbours are the counter-ions within 1.27 times the mean of its three shortest bonds.", "in_a_single_domain": {"Al": {"ions_by_number_of_neighbours": {"4": 100}, "shortest_mean_longest_bond_Å": [1.829, 1.89, 2.003], "least_and_most_Bader_charge": [2.48, 2.51]}, "N": {"least_and_most_Bader_charge": [-2.51, -1.96]}, "Sc": {"ions_by_number_of_neighbours": {"4": 9, "5": 1}, "shortest_mean_longest_bond_Å": [1.999, 2.068, 2.562], "least_and_most_Bader_charge": [1.87, 1.9]}, "B": {"ions_by_number_of_neighbours": {"3": 1, "4": 9}, "shortest_mean_longest_bond_Å": [1.527, 1.659, 1.838], "least_and_most_Bader_charge": [2.15, 2.23]}}, "within_2.9_Å_of_the_walls": {"Al": {"ions_by_number_of_neighbours": {"4": 54}, "shortest_mean_longest_bond_Å": [1.824, 1.887, 2.021], "least_and_most_Bader_charge": [2.49, 2.51]}, "N": {"least_and_most_Bader_charge": [-2.51, -1.92]}, "Sc": {"ions_by_number_of_neighbours": {"4": 4, "5": 1}, "shortest_mean_longest_bond_Å": [1.972, 2.084, 2.407], "least_and_most_Bader_charge": [1.87, 1.9]}, "B": {"ions_by_number_of_neighbours": {"3": 2, "4": 3}, "shortest_mean_longest_bond_Å": [1.477, 1.621, 1.88], "least_and_most_Bader_charge": [2.18, 2.24]}}}}, "gap_on_the_k-mesh,_which_misses_Γ,_in_a_single_domain_and_with_the_walls_eV": {"r²SCAN+rVV10": [3.73, 3.8], "HSE06": [4.62, 4.72]}, "structure_in_r²SCAN+rVV10": {"about": "The atoms within 2.9 Å of the plane where the domains were joined, in Å.", "cell": [[9.841, 0.0, 0.0], [0.0, 10.746, 0.0], [-0.101, 2.724, 23.413]], "atoms": ["Al -0.273 4.430 -2.342", "Al 2.169 6.259 -2.267", "N 0.287 6.244 -2.304", "N 2.637 4.439 -2.370", "Al -0.273 9.776 -2.411", "Al 2.197 0.863 -2.267", "N 0.285 0.817 -2.276", "N 2.968 9.862 -2.241", "Sc 4.698 4.605 -2.580", "Al 7.123 6.365 -2.362", "N 5.244 6.648 -2.401", "N 7.636 4.519 -2.411", "B 4.476 10.037 -2.003", "Al 7.073 0.740 -2.483", "N 5.163 0.511 -2.475", "N 7.699 9.736 -2.443", "Al -0.533 1.718 -0.786", "Al 2.210 3.469 -0.818", "N 0.242 3.459 -0.780", "N 2.807 1.730 -0.751", "Al -0.295 7.177 -0.790", "Al 2.182 8.946 -0.782", "N 0.287 8.938 -0.846", "N 2.718 7.190 -0.755", "Sc 5.032 1.673 -0.722", "Al 7.112 3.591 -0.881", "N 5.216 3.641 -0.925", "N 7.424 1.768 -0.973", "Al 4.620 7.372 -0.799", "Al 7.093 9.048 -0.822", "N 5.116 9.242 -0.821", "N 7.614 7.239 -0.720", "Al 0.297 9.836 0.799", "Al 2.862 0.869 0.891", "N -0.543 0.809 0.932", "N 2.234 9.861 0.852", "Al 0.382 4.425 0.816", "Al 2.828 6.274 0.847", "N -0.166 6.184 0.794", "N 2.403 4.434 0.831", "Al 5.312 9.946 0.996", "B 7.794 0.645 1.245", "N 4.725 0.921 1.217", "N 7.215 10.001 0.928", "Sc 5.131 4.459 0.868", "Al 7.759 6.196 0.882", "N 4.751 6.462 0.816", "N 7.236 4.431 0.791", "Al 0.319 7.070 2.350", "Al 2.855 8.908 2.357", "N -0.262 8.820 2.228", "N 2.213 7.124 2.385", "Al 0.295 1.777 2.367", "Al 2.852 3.447 2.402", "N -0.232 3.548 2.338", "N 2.156 1.736 2.360", "Al 5.359 7.119 2.420", "Al 7.745 8.848 2.421", "N 4.779 8.900 2.449", "N 7.248 7.005 2.547", "B 5.250 1.663 2.456", "Al 7.723 3.507 2.316", "N 4.786 3.202 2.531", "N 7.118 1.606 2.257"]}, "run_times": ["r²SCAN+rVV10 relaxation of the unit cell, with starts or steps proposed by the learned potential PET-MAD, and its Berry phases (4 atoms): 26 s on 8 vCPUs (AMD EPYC).", "r²SCAN+rVV10 relaxations and elastic bands of a clean wall in the DFT code, with starts or steps proposed by the learned potential PET-MAD (60 atoms): 322 s on 8 vCPUs (AMD EPYC).", "r²SCAN+rVV10 single points, with a search for lower electronic states (60 atoms): 61 s on 8 vCPUs (AMD EPYC).", "r²SCAN+rVV10 relaxations of the alloy's two single domains, in the DFT code, with starts or steps proposed by the learned potential PET-MAD (240 atoms): 687 s on 16 vCPUs (Intel Xeon Platinum 8488C).", "r²SCAN+rVV10 relaxations of the alloy with the wall at one place, in the DFT code, with starts or steps proposed by the learned potential PET-MAD, 5 runs (240 atoms): 319 to 728 s each on 16 vCPUs (AMD EPYC, Intel Xeon).", "r²SCAN+rVV10 elastic bands of one step of the wall, in the DFT code, with starts or steps proposed by the learned potential PET-MAD, 3 runs (240 atoms): 1,767 to 3,678 s each on 16 vCPUs (AMD EPYC, Intel Xeon).", "r²SCAN+rVV10 single points, with a search for lower electronic states (240 atoms): 3,481 s on 16 vCPUs (Intel Xeon).", "r²SCAN relaxation of the unit cell, with starts or steps proposed by the learned potential PET-MAD, and its Berry phases (4 atoms): 22 s on 8 vCPUs (AMD EPYC).", "r²SCAN single points, with a search for lower electronic states (240 atoms): 1,589 s on 16 vCPUs (Intel Xeon).", "PBEsol relaxation of the unit cell, with starts or steps proposed by the learned potential PET-MAD, and its Berry phases (4 atoms): 20 s on 8 vCPUs (AMD EPYC).", "PBEsol single points, with a search for lower electronic states (240 atoms): 302 s on 16 vCPUs (AMD EPYC).", "LDA relaxation of the unit cell, with starts or steps proposed by the learned potential PET-MAD, and its Berry phases (4 atoms): 17 s on 8 vCPUs (AMD EPYC).", "LDA single points, with a search for lower electronic states (240 atoms): 400 s on 16 vCPUs (Intel Xeon).", "HSE06 relaxation of the unit cell, with starts or steps proposed by the learned potential PET-MAD (4 atoms): 19 s on 8 vCPUs (AMD EPYC).", "HSE06 single points, with a search for lower electronic states (240 atoms): 11,496 s on 16 vCPUs (Intel Xeon)."]}